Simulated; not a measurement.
{"formula": "SrPu(BO3)2", "space_group": "R-3", "property": "orbital make-up of the electronic states", "method": {"name": "r²SCAN+U (U = 1 eV on Pu), with Löwdin's projections of the states", "program": "dft", "known_error": "We haven't tested it with a U on an f shell, and without a U another choice of orbitals often changes a share by 10 to 60% of itself, and typically moves a centre by 0.1 eV, or by 0.3 for an early metal's d and 0.7 for a metal's p."}, "notes": ["The DFT code projects the states on free atoms' orbitals, made orthogonal by Löwdin's method, and our own script averages over energy, so counts and shares are approximate.", "A shell's centre is the mean energy of the middle 80% of its filled states, over all its element's atoms, and its marks are the means around their 10% and 90% points. Its count includes its share of the bonds, so a formally empty shell has one too.", "What a shell has below the lowest energy that is counted, as in the 2s bands of N, O and F, is left out, so its count can be short.", "Energies are from the valence-band top, and states are counted down to −12 eV. A shell may have gaps between its marks, so its centre is a mean and needn't be a level. Weight in a distant band can pull a mark far out, and the centre too.", "The U lowers the filled states of the shell that it acts on and raises the empty ones, so these figures depend on its size.", "In reality the 5f states of Pu are much changed by spin–orbit coupling and by correlation, which are left out, so their figures are only a rough guide.", "The shares of the highest filled and the lowest empty state are means over any states that are degenerate with them. Those within 0.3 eV can differ, since a flatter band nearby can outweigh that state.", "The rest of the states lies in shells that aren't named, such as most elements' outer s, or in no orbital, as between the atoms. Most metals' empty p shells aren't projected on, so their neighbours' counts and shares take in part of that weight.", "The empty d shell of Sr is projected on for the shares, and not for the counts.", "The d shells of Sr and Pu are wide enough to take in part of the neighbours' states, so their weight in the filled states can be too high.", "The remaining notes are on the crystal's structure and ground state.", "r²SCAN+U can choose the wrong magnetic order, or give one to a crystal that really has none."], "caution": "The crystal's structure or ground state is in some doubt; see the notes after the results.", "values": {"filled_shells": {"Pu 6d": {"electrons_per_atom": 1.4, "centre_eV": -3.83, "lower_mark_eV": -6.2, "upper_mark_eV": -1.7}, "Pu 5f": {"electrons_per_atom": 4.7, "centre_eV": -1.25, "lower_mark_eV": -3.2, "upper_mark_eV": -0.2}, "B 2p": {"electrons_per_atom": 1.0, "centre_eV": -4.62, "lower_mark_eV": -5.4, "upper_mark_eV": -3.5}, "O 2p": {"electrons_per_atom": 4.9, "centre_eV": -3.0, "lower_mark_eV": -5.7, "upper_mark_eV": -1.0}}, "shares_within_0.3_eV_of_the_valence_band_top_percent": {"Pu 5f": 65, "O 2p": 31, "B 2p": 1, "the rest": 3}, "shares_within_0.3_eV_of_the_conduction_band_bottom_percent": {"Pu 5f": 90, "O 2p": 7, "B 2p": 1, "the rest": 2}, "shares_of_the_highest_filled_state_percent": {"Pu 5f": 64, "O 2p": 33, "the rest": 3}, "shares_of_the_lowest_empty_state_percent": {"Pu 5f": 91, "O 2p": 5, "B 2p": 2, "the rest": 1}, "other_spins_edge_below_the_valence_band_top_eV": 0.63, "other_spins_edge_above_the_conduction_band_bottom_eV": 1.03, "top_and_bottom_have_opposite_spins": false}, "structure": {"cell": {"a": 5.09, "c": 17.736}, "sites": [["Sr", "3a", 0, 0, 0], ["Pu", "3b", 0, 0, 0.5], ["B", "6c", 0, 0, 0.2441], ["O", "18f", 0.0315, 0.2849, 0.2445]], "relaxed_in": "r²SCAN+U (U = 1 eV on Pu)", "starting_structure": "a calculated one from the Alexandria database"}, "ground_state": {"method": "r²SCAN+U", "program": "dft", "energy_above_hull_meV_per_atom": 51, "magnetic_order": "ferromagnetic", "kind_of_order_is_decided_in_this_method": false}, "notes_on_the_results": {"notes": ["The remaining notes are on the crystal's structure and ground state.", "The ground state's moments on plutonium are the spins alone, without the orbital moments that spin–orbit coupling brings. The real moments on plutonium, and their order, may be quite different, or they may vanish.", "The magnetic order is undecided, since the lowest states are too close to rank with confidence.", "The electrons with a U may settle in several states, and this is the lowest that a search found in this cell."]}, "run_times": {"this_property": ["r²SCAN+U single point with density of states, 2 runs (10 atoms, 6×6×6 k-mesh, 13×13×13 k-mesh for the density of states, spin-polarised): 35 to 40 s each on 16 vCPUs (Intel Xeon).", "Of these, the runs added for the analysis of the shells (methods run: r²SCAN+U) used 11 vCPU-minutes.", "Of these, the runs added for the analysis of the band edges (methods run: r²SCAN+U) used 9.3 vCPU-minutes.", "A calculation may also rest on runs that weren't added for it."]}}